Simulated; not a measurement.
{"formula": "Nd2GeCl2", "space_group": "P-3m1", "property": "orbital make-up of the electronic states", "method": {"name": "r²SCAN+rVV10, with Löwdin's projections of the states", "program": "our DFT code", "known_error": "In our tests on 61 crystals, our DFT code and VASP agreed within 0.05 eV on a centre and 1 point on a share nine times in ten, but another choice of orbitals often changes a share by 10 to 60% of itself, and typically moves a centre by 0.1 eV, or by 0.3 for an early metal's d and 0.7 for a metal's p."}, "notes": ["Our DFT code projects the states on free atoms' orbitals, made orthogonal by Löwdin's method, and our own script averages over energy, so counts and shares are approximate.", "A shell's centre is the mean energy of the middle 80% of its filled states, over all its element's atoms, and its marks are the means around their 10% and 90% points. Its count includes its share of the bonds, so a formally empty shell has one too.", "Energies are from the valence-band top, and states are counted down to −17 eV. A shell may have gaps between its marks, so its centre is a mean and needn't be a level. Weight in a distant band can pull a mark far out, and the centre too.", "The shares of the highest filled and the lowest empty state are means over any states that are degenerate with them. Those within 0.3 eV can differ, since a flatter band nearby can outweigh that state.", "The rest of the states lies in shells that aren't named, such as most elements' outer s, or in no orbital, as between the atoms. Most metals' empty p shells aren't projected on, so their neighbours' counts and shares take in part of that weight.", "The d shell of Nd is wide enough to take in part of the neighbours' states, so its weight in the filled states can be too high.", "The remaining notes are on the crystal's structure and ground state.", "Nd is calculated as trivalent, with its 4f electrons held in the core, so their moment and levels are left out. Its PAW file is pslibrary's, regenerated with an added f projector that was set by agreement with VASP.", "Nd is really divalent in salts such as its diiodide, but is held trivalent here. So this crystal may really lie above a mixture that holds Nd²⁺."], "caution": "The crystal's structure or ground state is in some doubt; see the notes after the results.", "values": {"filled_shells": {"Nd 5d": {"electrons_per_atom": 1.9, "centre_eV": null, "lower_mark_eV": null, "upper_mark_eV": -0.5}, "Ge 4s": {"electrons_per_atom": 1.4, "centre_eV": -7.43, "lower_mark_eV": -7.8, "upper_mark_eV": -6.5}, "Ge 4p": {"electrons_per_atom": 3.2, "centre_eV": -1.06, "lower_mark_eV": -1.8, "upper_mark_eV": -0.4}, "Cl 3p": {"electrons_per_atom": 5.4, "centre_eV": -4.87, "lower_mark_eV": -5.5, "upper_mark_eV": -4.2}}, "shares_within_0.3_eV_of_the_valence_band_top_percent": {"Ge 4p": 48, "Nd 5d": 44, "Cl 3p": 6, "the rest": 2}, "shares_within_0.3_eV_of_the_conduction_band_bottom_percent": {"Nd 5d": 88, "Cl 3p": 6, "Ge 4p": 3, "the rest": 3}, "shares_of_the_highest_filled_state_percent": {"Ge 4p": 50, "Nd 5d": 39, "Cl 3p": 10, "the rest": 1}, "shares_of_the_lowest_empty_state_percent": {"Nd 5d": 93, "Cl 3p": 4, "the rest": 3}}, "structure": {"cell": {"a": 4.248, "c": 9.055}, "sites": [["Nd", "2d", "1/3", "2/3", 0.1855], ["Ge", "1a", 0, 0, 0], ["Cl", "2d", "1/3", "2/3", 0.6438]], "relaxed_in": "r²SCAN+rVV10", "starting_structure": "a calculated one from the Alexandria database"}, "ground_state": {"method": "r²SCAN+rVV10", "program": "our DFT code", "energy_above_hull_meV_per_atom": 0, "magnetic_order_without_4f_moments": "none"}, "notes_on_the_results": {"notes": ["Part of Nd 5d lies far down, among the s bands, which pull its lower mark down to −8.5 eV, and can pull its centre too, which comes out at −2.68 eV, so neither is given as a value.", "The remaining notes are on the crystal's structure and ground state.", "In r²SCAN+rVV10, a gap as narrow as this crystal's is often half the real one, or less."]}, "run_times": {"this_property": ["Our DFT code, r²SCAN+rVV10 single point with density of states (5 atoms, 256 k-points, 1,350-point k-mesh for the density of states): 10 s on 16 vCPUs (Intel Xeon)."]}}